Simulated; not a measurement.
{"material": "P6₃/mmc RhTe(10-11) on I4₁md NbAs(103)", "family": "joints between two conductors", "design": {"substrate": "NbAs", "film": "RhTe", "fit": 1}, "method": "One abrupt interface between two stoichiometric slabs in vacuum, at 0 K, with the film strained to the substrate. Indices are on the axes of each space group's standard setting. Each crystal was relaxed beforehand in r²SCAN+rVV10 in VASP. The learned potential PET-MAD ranked its faces and endings, and with D3 chose the arrangement, and but for magnetic metals and some other magnets set the film's thinning and inner displacements and each slab's far face, which DFT holds as they are. r²SCAN+rVV10 in our DFT code (PAW, 480 eV, dipole correction) relaxed up to 6 Å on each side of the interface, and the same atoms of each slab alone, for up to three pairs of endings. The values are those of the pair with the highest work of separation less the cost of its two cuts, which is the potential's less what the bare slabs gain in DFT.", "check_against_measurements": {"summary": "The works were compared with published values for 30 pairs. The 6 pairs of solid elements, whose values rest on estimated surface energies, were 0.27 J/m² off (root mean square), but the 24 of a metal on a carbide, nitride or boride, mostly measured as liquid drops and then raised by 28% (the median by which the solid metals' calculated surface energies exceed their liquids' measured surface tensions), were 1.3 J/m² too high on average, and their differences hardly beat predicting none (1.15 against 1.26 J/m²). The work functions of 41 faces, nearly all of elements, were 0.31 eV off, and 0.11 eV too low on average. Works between other compounds, and the distance, are unchecked. About a fifth of the library was added after this comparison: most of its magnets, ordered alloys and semimetals, every crystal of over 24 atoms, and those with Pr, Nd or a noble gas.", "properties": {"work of separation": {"bar": "missed, with an error in a change of 1.18 J/m², against a bar of 0.45 and 1.44 for predicting no change", "least_change_taken_as_resolved": "1.45 J/m²"}, "contact potential": {"bar": "missed, with an error in a change of 0.41 eV, against a bar of 0.30 and 0.82 for predicting no change", "least_change_taken_as_resolved": "0.45 eV"}}}, "warnings": ["Nothing tests how far the two crystals would react in time, or whether this interface could be grown. Other faces, endings or oxygen contents can give very different values."], "caution": "Some of these results are doubtful; see the notes after them.", "substrate": {"formula": "NbAs", "space_group": "I4_1md", "lattice_lengths_A": [3.454, 3.454, 11.718], "face": "(103)", "cells_in_the_ending": 1, "outer_planes_before_relaxing": "As, NbAs at 0.7 Å, Nb at 1.3 Å, As at 2.6 Å", "on_the_relaxed_bare_face": "each element's outermost atom lies at a depth of 0.0 Å for As and 0.8 Å for Nb", "bare_work_function_eV": 4.91}, "film": {"formula": "RhTe", "space_group": "P6_3/mmc", "lattice_lengths_A": [4.006, 4.006, 5.693], "face": "(10-11)", "cells_in_the_ending": 1, "outer_planes_before_relaxing": "Rh, RhTe at 1.4 Å, Te at 1.7 Å, Rh at 3.0 Å", "on_the_relaxed_bare_face": "each element's outermost atom lies at a depth of 0.0 Å for Te and 0.7 Å for Rh", "note": "The lattice lengths are the unstrained crystal's, and the bare levels the strained film's.", "bare_work_function_eV": 4.72}, "fit": "2 cells of RhTe(10-11) on 2 of NbAs(103), with [2-1-1-3] along [010], in 54.0 Å² and 72 atoms; the film is strained by +4.5% and −3.2% in the plane and −0.6% along its normal", "values": {"work_of_separation_J_per_m2": 1.45, "shortest_distance_across_A": 2.33, "contact_potential_eV": -0.19}, "standard_errors": {}, "definitions": {"work_of_separation_J_per_m2": "The energy to part the interface into two relaxed slabs, with the film still strained.", "shortest_distance_across_A": "The shortest distance between an atom of the substrate and one of the film.", "contact_potential_eV": "The film's work function less the substrate's, on the bare faces that join."}, "search": ["the learned potential PET-MAD, with D3's dispersion, relaxed 32 placings of 2 pairs of endings, and has a work of separation of 1.62 J/m² for this one", "NbAs ends, before relaxing and in one cell of its face, in As, NbAs at 0.7 Å, Nb at 1.3 Å, As at 2.6 Å", "RhTe ends, before relaxing and in one cell of its face, in Rh, RhTe at 1.4 Å, Te at 1.7 Å, Rh at 3.0 Å"], "other_endings": ["in the same DFT with RhTe ending in RhTe, Te at 0.5 Å, Rh at 1.7 Å, RhTe at 3.1 Å, which ranks 0.35 J/m² behind: contact potential −0.10 eV and work of separation 1.11 J/m², with a bare work function of 4.81 eV for RhTe and Rh–As nearest across (its joined cell's furthest atom, of Rh, moved 0.37 Å)"], "bonding": "shortest distance across 2.33 Å (Rh–As, the film's atom first); contacts within 1.17 times their covalent radii and 0.7 Å of both atoms' shortest: Rh–As 9.3 per nm² at 2.33–2.53 Å, Te–Nb 5.6 per nm² at 2.87–3.45 Å, Rh–Nb 5.6 per nm² at 2.92–3.03 Å", "structure": {"cell_A": [[-6.907, 0.0, 0.0], [-1.727, -7.821, 0.0], [0.0, 0.0, 36.0]], "symbols": "Nb Nb As As Nb Nb As As Nb Nb As As Nb Nb As As Nb Nb As As Nb Nb As As Nb Nb As As Nb Nb As As Nb Nb As As Nb Nb As As Te Rh Te Rh Te Rh Te Rh Te Rh Te Rh Te Rh Te Rh Te Rh Te Rh Te Rh Te Rh Te Rh Te Rh Te Rh Te Rh", "substrate_atoms": 40, "positions_from_the_learned_potential_A": [[-3.45, -3.26, 6.85], [-5.18, -7.58, 7.14], [-5.18, -5.16, 6.54], [-5.18, -1.54, 7.57], [-3.45, -5.38, 8.72], [-3.45, -2.12, 9.52], [-5.18, -7.26, 9.59], [-5.18, -4.0, 10.18], [-3.45, -7.74, 11.48], [-3.45, -4.4, 12.13], [-3.45, -1.78, 12.14], [-5.18, -6.26, 12.78], [-5.18, -2.22, 14.06], [-3.45, -6.69, 14.73], [-3.46, -4.08, 14.71], [-3.44, -0.74, 15.34], [-5.16, -4.56, 16.67], [-5.14, -1.12, 17.24], [-3.52, -6.41, 17.37], [-3.44, -3.03, 17.99], [-6.91, -3.26, 6.85], [-1.73, -7.58, 7.14], [-1.73, -5.16, 6.54], [-1.73, -1.54, 7.57], [-6.91, -5.38, 8.72], [-6.91, -2.12, 9.52], [-1.73, -7.26, 9.59], [-1.73, -4.0, 10.18], [-6.91, -7.74, 11.48], [-6.91, -4.4, 12.13], [-6.91, -1.78, 12.14], [-1.73, -6.26, 12.78], [-1.73, -2.22, 14.05], [-6.92, -6.71, 14.72], [-6.9, -4.1, 14.69], [-6.92, -0.74, 15.34], [-1.73, -4.54, 16.6], [-1.73, -1.16, 17.29], [-6.94, -6.39, 17.3], [-6.86, -2.91, 17.59], [-2.89, -1.09, 29.46], [-5.88, -6.5, 28.92], [-6.25, -0.24, 29.02], [-3.37, -7.25, 27.73], [-5.6, -6.54, 26.41], [-6.07, -0.16, 26.33], [-1.41, -1.57, 26.05], [-3.75, -0.85, 24.78], [-6.1, -0.1, 23.6], [-1.38, -1.56, 23.36], [-4.48, -6.93, 23.0], [-6.8, -6.24, 21.76], [-1.27, -1.37, 20.66], [-4.35, -7.04, 20.23], [-4.84, -0.63, 20.05], [-1.78, -7.26, 18.9], [-3.75, -5.0, 29.46], [-5.02, -2.59, 28.92], [-7.12, -4.15, 29.02], [-2.51, -3.34, 27.73], [-4.74, -2.63, 26.41], [-6.93, -4.07, 26.33], [-2.27, -5.48, 26.05], [-4.61, -4.76, 24.78], [-6.93, -4.06, 23.54], [-2.25, -5.52, 23.38], [-3.6, -2.99, 23.09], [-5.93, -2.18, 21.89], [-2.33, -5.43, 20.76], [-3.76, -3.11, 20.46], [-5.77, -4.64, 19.93], [-1.34, -3.53, 19.35]], "relaxed_positions_A": [[-3.45, -3.26, 6.85], [-5.18, -7.58, 7.14], [-5.18, -5.16, 6.54], [-5.18, -1.54, 7.57], [-3.45, -5.38, 8.72], [-3.45, -2.12, 9.52], [-5.18, -7.26, 9.59], [-5.18, -4.0, 10.18], [-3.45, -7.74, 11.48], [-3.45, -4.4, 12.13], [-3.45, -1.78, 12.14], [-5.18, -6.26, 12.78], [-5.18, -2.22, 14.07], [-3.45, -6.69, 14.72], [-3.46, -4.09, 14.73], [-3.44, -0.75, 15.35], [-5.16, -4.55, 16.69], [-5.14, -1.1, 17.28], [-3.55, -6.41, 17.36], [-3.43, -3.0, 18.0], [-6.91, -3.26, 6.85], [-1.73, -7.58, 7.14], [-1.73, -5.16, 6.54], [-1.73, -1.54, 7.57], [-6.91, -5.38, 8.72], [-6.91, -2.12, 9.52], [-1.73, -7.26, 9.59], [-1.73, -4.0, 10.18], [-6.91, -7.74, 11.48], [-6.91, -4.4, 12.13], [-6.91, -1.78, 12.14], [-1.73, -6.26, 12.78], [-1.72, -2.23, 14.07], [-6.92, -6.72, 14.71], [-6.9, -4.11, 14.71], [-6.92, -0.74, 15.34], [-1.74, -4.55, 16.61], [-1.73, -1.17, 17.28], [-6.94, -6.39, 17.33], [-6.86, -2.9, 17.6], [-2.89, -1.03, 29.5], [-5.88, -6.44, 28.97], [-6.26, -0.17, 29.06], [-3.37, -7.18, 27.78], [-5.6, -6.47, 26.46], [-6.07, -0.09, 26.37], [-1.41, -1.5, 26.1], [-3.75, -0.78, 24.82], [-6.14, -0.0, 23.69], [-1.41, -1.46, 23.39], [-4.49, -6.86, 23.08], [-6.81, -6.18, 21.86], [-1.27, -1.37, 20.7], [-4.38, -7.03, 20.4], [-4.89, -0.56, 20.08], [-1.83, -7.17, 18.89], [-3.75, -4.94, 29.5], [-5.02, -2.53, 28.97], [-7.12, -4.08, 29.06], [-2.51, -3.27, 27.78], [-4.74, -2.56, 26.46], [-6.93, -4.0, 26.37], [-2.27, -5.42, 26.1], [-4.62, -4.69, 24.82], [-6.94, -3.97, 23.59], [-2.25, -5.42, 23.44], [-3.61, -2.93, 23.12], [-5.9, -2.02, 22.02], [-2.32, -5.39, 20.8], [-3.79, -3.04, 20.49], [-5.77, -4.62, 19.91], [-1.35, -3.52, 19.35]], "largest_force_eV_per_A": 0.042}, "notes_on_the_results": {"warnings": ["Alone, the slab of RhTe has rearranged, moving an atom of Rh by 2.4 Å. Its bare levels are that slab's, and the work is measured against it."]}, "run_times": ["structure search with the learned potential PET-MAD and D3 (72 atoms): 154 s on 16 vCPUs (Intel Xeon).", "r²SCAN+rVV10 relaxation of a slab in our DFT code, 5 runs (32 to 72 atoms): 62 to 249 s each on 16 vCPUs (Intel Xeon).", "r²SCAN+rVV10 single point of a slab in our DFT code, 5 runs (32 to 72 atoms): 38 to 253 s each on 16 vCPUs (AMD EPYC, Intel Xeon)."]}